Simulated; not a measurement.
{"series": "Single impacts of F on a monolayer of WS₂, along the normal, aimed at point 1 of an evenly scattered sequence", "what_changes": "the impact's energy", "about": "These values are gathered from the members' own records, and the series may have further members that aren't given here. A pair of members is compared in the methods that have both. The methods disagree on it if two put it in opposite orders, each by more than any stated margin, and it's otherwise too close to tell if one is within that margin. Signs are counted likewise. A percentage is null where the mean size is within the margin. Agreement between methods doesn't show that they're right.", "quantities": [{"quantity": "the share of its energy that the projectile takes away, in %", "methods_and_checks": ["Each value is from one trajectory of a neutral atom into a slab at rest, by Born–Oppenheimer dynamics in VASP in the functional that is named. It hasn't been checked against measurements. The periodic cells are small, which can change what leaves and the damage. Such cells were tested against much larger ones with Ar, on a learned potential. Where either cell lost an atom off its top, both lost as many in about 70%. The counts of broken bonds differed by 28% of their mean. Bonds are judged by distance."], "members": [{"member": "5 eV", "note": "In r²SCAN: The F is reflected, and keeps 0.56 eV (11.1% of its energy). Nothing else leaves within 593 fs. No bond is left broken or new. Its own record lists a doubt.", "r²SCAN": 11.1}, {"member": "25 eV", "note": "In r²SCAN: The F is reflected, and keeps 2.89 eV (11.5% of its energy). Knocked off the top: S. Once relaxed, atoms of the slab that have moved by over 1 Å: 1 S (it began 3.1 Å beneath the host's top), of which 1 took a like atom's place. The furthest move is 3.23 Å. Bonds between its remaining atoms that are broken: none. New ones: none.", "r²SCAN": 11.5}]}, {"quantity": "the projectile's greatest depth beneath the host's highest atom, in Å", "methods_and_checks": ["Each value is from one trajectory of a neutral atom into a slab at rest, by Born–Oppenheimer dynamics in VASP in the functional that is named. It hasn't been checked against measurements."], "members": [{"member": "5 eV", "note": "Its own record lists a doubt.", "r²SCAN": -1.06}, {"member": "25 eV", "r²SCAN": -0.72}]}, {"quantity": "the greatest kinetic energy of any of the slab's atoms, in eV", "methods_and_checks": ["Each value is from one trajectory of a neutral atom into a slab at rest, by Born–Oppenheimer dynamics in VASP in the functional that is named. It hasn't been checked against measurements."], "members": [{"member": "5 eV", "note": "Its own record lists a doubt.", "r²SCAN": 3.62}, {"member": "25 eV", "r²SCAN": 15.59}]}, {"quantity": "the potential energy at the step with the greatest force on the projectile, in eV", "methods_and_checks": ["Single points in VASP on structures from one r²SCAN trajectory for each member, counted from the slab at rest and the projectile far away. All the methods share those structures, and what an impact leaves is partly chance, so their agreement doesn't make a jump between members a trend. No such energy has been checked against a measurement."], "members": [{"member": "5 eV", "note": "Its own record lists a doubt.", "r²SCAN": 2.33, "r²SCAN+rVV10": 2.25, "PBEsol": 1.74, "RPBE": 2.79}, {"member": "25 eV", "r²SCAN": 12.16, "r²SCAN+rVV10": 12.07, "PBEsol": 11.66, "RPBE": 12.94}], "agreement": {"margin": 0.2, "all methods": {"on_each_member's_sign": {"agree": 2, "disagree": 0}, "on_each_pair's_order": {"agree": 1, "disagree": 0}}, "r²SCAN+rVV10 against r²SCAN": {"on_each_member's_sign": {"agree": 2, "disagree": 0}, "on_each_pair's_order": {"agree": 1, "disagree": 0}, "mean_difference": -0.085, "mean_absolute_difference_as_percent_of_the_mean_size": 1.2, "mean_absolute_difference_in_changes_between_members_as_percent_of_their_mean_size": 0.1}, "PBEsol against r²SCAN": {"on_each_member's_sign": {"agree": 2, "disagree": 0}, "on_each_pair's_order": {"agree": 1, "disagree": 0}, "mean_difference": -0.545, "mean_absolute_difference_as_percent_of_the_mean_size": 7.5, "mean_absolute_difference_in_changes_between_members_as_percent_of_their_mean_size": 0.9}, "RPBE against r²SCAN": {"on_each_member's_sign": {"agree": 2, "disagree": 0}, "on_each_pair's_order": {"agree": 1, "disagree": 0}, "mean_difference": 0.62, "mean_absolute_difference_as_percent_of_the_mean_size": 8.6, "mean_absolute_difference_in_changes_between_members_as_percent_of_their_mean_size": 3.3}}}]}